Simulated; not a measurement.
{"formula": "W3Co3N", "space_group": "Fd-3m", "property": "relaxed structure and formation energy", "method": {"name": "r²SCAN", "program": "our DFT code", "known_error": "On magnetic metals in our tests, it missed measured formation enthalpies by 0.08 eV per atom and volumes by 2% on average. Its competing phases and elements may have used one too. Put on one zero, their energies agreed within 0.13 meV per atom in nine of ten, but about one magnetic run in fifty ended in another state."}, "notes": ["A learned potential took the relaxation's first steps, and DFT finished it. No distortion of lower symmetry was looked for, except any that an order of spins or orbitals brings, so the crystal may be unstable against one.", "The values with spin–orbit coupling rest on a further run, with no atom moved and the spins started along c. All the others leave it out. In our tests on six compounds, our DFT code and VASP differed by 0.01 eV per atom on average in the coupling's effect on the formation energy.", "The hull is built from a list of measured and predicted phases of these elements, in the same method. Most of those were relaxed by a learned potential and then loosely by DFT, which in a few left the potential's cell as it was.", "In our tests the cohesive energies of 22 transition metals missed by 0.4 eV per atom on average, and a compound carries its elements' errors in proportion.", "The states at the Fermi level are averaged over about 0.1 eV.", "A label such as Co1 counts that element's sites, in the structure's order.", "The formation energy is relative to bcc W, ferromagnetic fcc Co (lower in r²SCAN than its usual form) and N₂ molecules.", "Our list of phases has no other structure of this formula, so none was compared.", "r²SCAN can give a metal moments that are too large, or that the real one lacks, and can choose the wrong order.", "r²SCAN puts the magnetic metals Cr, Fe and Co too low in energy beside many of their compounds, so this crystal's energy above the hull may be too high."], "values": {"formation_energy_eV_per_atom": -0.057, "energy_above_hull_meV_per_atom": 81, "cohesive_energy_eV_per_atom": 6.18, "band_gap_eV": 0.0, "states_at_fermi_level_per_eV_per_atom": 0.58, "unenhanced_sommerfeld_coefficient_mJ_per_K2_per_mol_of_atoms": 1.38, "density_g_per_cm3": 14.82, "volume_Å3_per_atom": 11.88, "magnetic_order": "ferromagnetic", "kind_of_order_is_decided_in_this_method": true, "net_moment_μB_per_formula_unit": 5.42, "formation_energy_with_spin_orbit_eV_per_atom": -0.041, "band_gap_with_spin_orbit_eV": 0.0, "states_at_fermi_level_with_spin_orbit_per_eV_per_atom": 0.61, "dimensions_of_bonding": 3, "is_polar": false, "nearest_neighbours_Å": {"W–N": 2.11, "Co–Co": 2.36}, "neighbours": {"W": "2 N at 2.11 Å (134° apart), 6 Co (2 at 2.66, 2 at 2.72 and 2 at 2.74 Å) and 8 W (4 at 2.86 and 4 at 3.11 Å)", "Co1": "6 Co at 2.36 Å and 6 W at 2.74 Å [icosahedron]", "Co2": "6 Co (3 at 2.36 and 3 at 2.50 Å) and 6 W (3 at 2.66 and 3 at 2.72 Å) [icosahedron]", "N": "6 W at 2.11 Å [NW₆ octahedron, angles 85 to 95°]"}, "lowest_mixture_of_other_formulas": [{"formula": "Co", "share_of_atoms": 0.429}, {"formula": "WN", "space_group": "Pm-3m", "share_of_atoms": 0.286, "formation_energy_eV_per_atom": -0.481, "structure_is_from": "OQMD"}, {"formula": "W", "share_of_atoms": 0.286}], "energy_above_that_mixture_meV_per_atom": 81}, "structure": {"origin_choice": 2, "cell": {"a": 10.999}, "sites": [["W", "48f", 0.425, 0.125, 0.125], ["Co", "16c", 0, 0, 0], ["Co", "32e", 0.2054, 0.2054, 0.2054], ["N", "16d", 0.5, 0.5, 0.5]], "relaxed_in": "r²SCAN", "before_relaxation": {"source": "a calculated one from the Materials Project", "space_group": "Fd-3m", "origin_choice": 2, "cell": {"a": 11.05}, "sites": [["W", "48f", 0.4208, 0.125, 0.125], ["Co", "16c", 0, 0, 0], ["Co", "32e", 0.2066, 0.2066, 0.2066], ["N", "16d", 0.5, 0.5, 0.5]]}}, "notes_on_the_results": {"notes": ["The relaxed crystal is itself among the listed phases, one from the Materials Project, and the Materials Project or the COD lists a sample in its space group."]}, "run_times": {"relaxation_and_ground_state": ["The learned potential PET-OMat, first guess at the structure, which DFT may not use (28 atoms): 10 s on 4 vCPUs (AMD EPYC).", "Our DFT code, r²SCAN single point, 5 runs (spin-polarised): from 6 s (28 atoms, 3×3×3 k-mesh) to 1.8 min (56 atoms, 64 k-points, light settings) on 16 vCPUs (AMD EPYC), summing to 4.2 min.", "Our DFT code, r²SCAN single point, 8 runs (28 atoms): from 17 s (5×5×5 k-mesh, spin-polarised, light settings) to 82 s (7×7×7 k-mesh, spin-polarised) on 4 vCPUs, summing to 5.3 min.", "Our DFT code, r²SCAN relaxation, 2 runs (28 atoms, 5×5×5 k-mesh, spin-polarised): 21 s (5 steps) and 1.9 min (8 steps) on 16 vCPUs.", "Our DFT code, r²SCAN relaxation, 2 runs (28 atoms, 5×5×5 k-mesh, spin-polarised): 4 s (5 steps) and 6 s (7 steps) on one H100 GPU.", "Our DFT code, r²SCAN single point, with its SCF unconverged (28 atoms, 5×5×5 k-mesh, spin-polarised, light settings): 6.6 min on 4 vCPUs (Intel Xeon 6975P-C).", "Our DFT code, r²SCAN single point (28 atoms, 5×5×5 k-mesh, spin-polarised, light settings): 4.8 min on 16 vCPUs (AMD EPYC).", "Our DFT code, r²SCAN single point with band energies (28 atoms, 7×7×7 k-mesh, bands at 47 k-points, spin-polarised): 4 s on one H100 GPU.", "Our DFT code, r²SCAN single point with density of states (28 atoms, 4×4×4 k-mesh, 8×8×8 k-mesh for the density of states, spin-polarised): 1.8 min on 4 vCPUs (Intel Xeon).", "Our DFT code, r²SCAN+SOC single point with density of states (28 atoms, 4×4×4 k-mesh, 8×8×8 k-mesh for the density of states): 63 min on 4 vCPUs (Intel Xeon Platinum 8124M).", "Together these used 8.2 vCPU-hours and 14 s of an H100."]}}